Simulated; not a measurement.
{"formula": "Fe3IrP8", "space_group": "P2/m", "property": "plasma frequency and Fermi velocity", "method": {"name": "r²SCAN", "program": "The DFT code and BoltzTraP2 26.3.1", "known_error": "In our tests on 28 metals, its plasma frequencies missed the measured ones by 13% in the median and were mostly too high, most of all in the magnets Fe and FeSn, at 1.7 and 2.6 times the measured."}, "notes": ["BoltzTraP2 interpolated the bands from 901 irreducible k-points. The sums over the Fermi surface are at 300 K, without spin–orbit coupling. The plasma frequency is Drude's, unscreened. All electrons are taken to have one mean free path λ, which isn't calculated. Correlations that make electrons heavier are left out.", "These are the figures of the magnetic order that is given, and can change much with that order.", "The remaining notes are on the crystal's structure and ground state.", "r²SCAN puts the magnetic metals Cr, Fe and Co too low in energy beside many of their compounds, so one that has been made can seem unstable, most of all where that element is among its competing phases.", "r²SCAN can give a metal moments that are too large, or that the real one lacks, and can choose the wrong order."], "caution": "The crystal's structure or ground state is in some doubt; see the notes after the results.", "values": {"plasma_frequency_eV": 1.69, "rms_fermi_velocity_1e5_m_per_s": 3.18, "resistivity_times_mean_free_path_1e-16_ohm_m2": 59.3, "lowest_plasma_frequency_eV": 0.97, "highest_plasma_frequency_eV": 2.18, "resistivity_times_mean_free_path_along_best_axis_1e-16_ohm_m2": 37.3, "resistivity_times_mean_free_path_along_worst_axis_1e-16_ohm_m2": 188, "spin_polarisation_of_current_percent": 80}, "structure": {"cell": {"a": 4.956, "b": 2.823, "c": 11.377, "beta": 89.99}, "sites": [["Fe", "1a", 0, 0, 0], ["Fe", "2n", 0.4972, 0.5, 0.7525], ["Ir", "1c", 0, 0, 0.5], ["P", "2m", 0.174, 0, 0.6955], ["P", "2m", 0.1777, 0, 0.1818], ["P", "2n", 0.3264, 0.5, 0.936], ["P", "2n", 0.3487, 0.5, 0.4279]], "relaxed_in": "r²SCAN", "starting_structure": "a calculated one, made by putting other elements into a structure from the Materials Project or the Crystallography Open Database and relaxing it with the learned potential PET-OMat"}, "ground_state": {"method": "r²SCAN", "program": "dft", "energy_above_hull_meV_per_atom": 62, "magnetic_order": "ferromagnetic", "kind_of_order_is_decided_in_this_method": false}, "notes_on_the_results": {"notes": ["The plasma frequency is 2.18 eV along b, 1.70 at 2° from the normal to the bc plane and 0.97 at 2° from c, with a root mean square of 1.69.", "The resistivity times λ is 37.3 × 10⁻¹⁶ Ω m² along b, 54.1 along a and 188 along c, with a harmonic mean of 59.3.", "The mean plasma frequency is 1.61 eV for the majority spin and 0.53 eV for the minority spin, which add in squares. In these sums the two spins have 0.11 and 0.04 states per eV and atom, with root-mean-square velocities of 3.49 and 2.00 × 10⁵ m/s. With one relaxation time, the current's spin polarisation is 80%, in favour of the majority spin.", "The remaining notes are on the crystal's structure and ground state.", "The magnetic order is undecided, since the lowest states are too close to rank with confidence."]}, "run_times": {"this_property": ["r²SCAN single point with band energies, 6 runs (12 atoms, 640 k-points, spin-polarised): from 25 s (bands at 124 k-points) to 29 s (bands at 320 k-points) on 16 vCPUs (AMD EPYC), summing to 2.8 min.", "BoltzTraP2, band interpolation and Boltzmann transport, 3 runs (12 atoms, 6 bands): from 3 s (124 irreducible k-points) to 7 s (901 irreducible k-points) on 4 vCPUs (AMD EPYC), summing to 14 s.", "Together these used 45 vCPU-minutes."]}}